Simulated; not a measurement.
{"formula": "LiYPaSe4", "space_group": "Imma", "property": "relaxed structure and formation energy", "method": {"name": "r²SCAN+rVV10", "program": "dft", "known_error": "On compounds of Pa to Cm in our tests, with or without rVV10, it missed over 50 measured formation enthalpies by 0.07 to 0.08 eV per atom and 147 volumes by 2.2% on average. Its competing phases and elements may have used any of our builds. Put on one zero, their energies agreed within 0.13 meV per atom in nine of ten, but about one magnetic run in fifty ended in another state."}, "notes": ["A learned potential took the relaxation's first steps, and DFT finished it. No distortion of lower symmetry was looked for, except any that an order of spins or orbitals brings, so the crystal may be unstable against one.", "The values with spin–orbit coupling rest on a further run, with no atom moved and the spins started along c. All the others leave it out. With Pa to Cm we haven't tested the coupling's effect on the formation energy against measurement, and it can differ much between functionals and between programs.", "The hull is built from a list of measured and predicted phases of these elements, in the same method. Most of those were relaxed by a learned potential and then loosely by DFT, which in a few left the potential's cell as it was.", "In our tests the cohesive energies of 22 transition metals missed by 0.4 eV per atom on average, and a compound carries its elements' errors in proportion.", "In our tests the cohesive energies of Th to Cm missed by up to 1 eV per atom.", "A label such as Se1 counts that element's sites, in the structure's order.", "The formation energy is relative to bcc Li, hcp Y (ferromagnetic in r²SCAN+rVV10, unlike the real metal; the moments lower that metal by about 40 meV per Y atom), tetragonal Pa and trigonal Se.", "Our list of phases has no other structure of this formula, so none was compared.", "Few compounds of Pa have been made, so a missing competing phase is likelier than usual.", "A partly filled 5f shell has several states in r²SCAN, and a calculation can end in one that is up to 0.1 eV per atom above the lowest, with another gap and another ranking of the magnetic orders.", "The moments on protactinium are the spins alone, without the orbital moment, which opposes the spin and is usually as large or larger. The real moments on protactinium, and their order, may be quite different, or they may vanish.", "Protactinium has no stable isotope, so this crystal is radioactive.", "Its gap is called direct or indirect in the zone of the magnetic cell, which is twice as large as the crystal's primitive cell and folds its bands. r²SCAN puts the filled 5f levels of protactinium too high and the empty ones too low, so the real gap may be much wider than r²SCAN's.", "With spin–orbit coupling a gap in r²SCAN+rVV10 is usually too narrow, so it needn't be nearer the real one than the gap without.", "r²SCAN+rVV10 can choose the wrong magnetic order, or give one to a crystal that really has none."], "caution": "Some of these results are doubtful; see the notes after them.", "values": {"formation_energy_eV_per_atom": -1.779, "energy_above_hull_meV_per_atom": 45, "cohesive_energy_eV_per_atom": 5.16, "band_gap_eV": 0.68, "gap_is_direct": true, "least_direct_gap_eV": 0.68, "density_g_per_cm3": 5.35, "volume_Å3_per_atom": 28.52, "magnetic_order": "antiferromagnetic", "kind_of_order_is_decided_in_this_method": true, "net_moment_μB_per_formula_unit": 0.0, "formation_energy_with_spin_orbit_eV_per_atom": -1.778, "band_gap_with_spin_orbit_eV": 0.5, "dimensions_of_bonding": 3, "is_polar": false, "nearest_neighbours_Å": {"Li–Se": 2.62, "Pa–Se": 2.85, "Y–Se": 2.85}, "neighbours": {"Li": "4 Se (2 at 2.62 and 2 at 2.65 Å) [LiSe₄ tetrahedron, angles 106 to 115°]", "Y": "6 Se (4 at 2.85 and 2 at 2.87 Å) [YSe₆ octahedron]", "Pa": "6 Se (2 at 2.85 and 4 at 2.88 Å) [PaSe₆ octahedron, angles 86 to 94°]", "Se1": "1 Li at 2.62 Å, 1 Pa at 2.85 Å and 2 Y at 2.85 Å", "Se2": "1 Li at 2.65 Å, 1 Y at 2.87 Å and 2 Pa at 2.88 Å"}, "lowest_mixture_of_other_formulas": [{"formula": "LiYSe2", "space_group": "R-3m", "share_of_atoms": 0.571, "formation_energy_eV_per_atom": -1.964, "structure_is_from": "the Materials Project"}, {"formula": "PaSe2", "space_group": "Pnma", "share_of_atoms": 0.429, "formation_energy_eV_per_atom": -1.637, "structure_is_by_analogy": true}], "energy_above_that_mixture_meV_per_atom": 45}, "structure": {"cell": {"a": 8.168, "b": 8.415, "c": 11.617}, "sites": [["Li", "4e", 0, 0.25, 0.6347], ["Y", "4c", 0.25, 0.25, 0.25], ["Pa", "4a", 0, 0, 0], ["Se", "8h", 0, 0.013, 0.2448], ["Se", "8i", 0.2406, 0.25, 0.003]], "relaxed_in": "r²SCAN+rVV10", "before_relaxation": {"source": "a calculated one from the Alexandria database", "space_group": "Imma", "cell": {"a": 8.261, "b": 8.383, "c": 11.729}, "sites": [["Li", "4e", 0, 0.25, 0.6317], ["Y", "4c", 0.25, 0.25, 0.25], ["Pa", "4a", 0, 0, 0], ["Se", "8h", 0, 0.0111, 0.2425], ["Se", "8i", 0.2386, 0.25, 0.0039]]}}, "notes_on_the_results": {"notes": ["Through its 4 Se, Li shares corners with 6 Y and 6 Pa. Through its 6 Se, Y shares edges with 2 Y and 4 Pa, and corners with 6 Li. Through its 6 Se, Pa shares edges with 4 Y and 2 Pa, and corners with 6 Li.", "Spin–orbit coupling changes the gap by at most a third, and on average narrows the direct gaps by under a third of the least one, so the bands are taken not to be inverted by it. Its band edges weren't searched for again with spin–orbit coupling, so its gap with that may be too wide."]}, "run_times": {"relaxation_and_ground_state": ["The learned potential PET-MAD, first guess at the structure, which DFT may not use (14 atoms): 19 s on 4 vCPUs (AMD EPYC).", "r²SCAN+rVV10 single point, 5 runs (14 atoms): from 11 s (3×3×3 k-mesh, light settings) to 31 s (3×3×3 k-mesh, spin-polarised) on 4 vCPUs (Intel Xeon), summing to 2.0 min.", "r²SCAN+rVV10 single point, 9 runs (spin-polarised): from 10 s (14 atoms, 128 k-points) to 64 s (28 atoms, 64 k-points) on 16 vCPUs, summing to 5.3 min.", "r²SCAN+rVV10 relaxation (14 atoms, 48 k-points, spin-polarised, 5 steps): 31 s on 16 vCPUs (Intel Xeon).", "r²SCAN+rVV10 single point with band energies, 3 runs (28 atoms, spin-polarised): from 61 s (3×3×3 k-mesh, bands at 14 k-points) to 3.5 min (64 k-points, bands at 66 k-points) on 16 vCPUs (Intel Xeon), summing to 5.6 min.", "r²SCAN+rVV10+SOC single point with band energies (28 atoms, 3×3×3 k-mesh, bands at 14 k-points): 1.7 min on 16 vCPUs (Intel Xeon).", "Together these used 3.7 vCPU-hours."]}}